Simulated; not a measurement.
{"material": "amorphous Hf₅₃Ta₃₁Si₁₆ oxide", "family": "amorphous high-κ oxides", "design": {"base": "Hf", "second": "Ta", "second_percent": 31, "third": "Si", "third_percent": 16, "fourth": null, "fourth_percent": 0, "nitrogen": 0}, "nominal_atomic_percent": {"Hf": 16.8, "O": 68.3, "Si": 5.07, "Ta": 9.83}, "method": "One cell of this glass, which learned potentials quenched from the melt and DFT then relaxed. One cell's values scatter about the glass's. Springs kept the hot anions from pairing. So fast a quench leaves more disorder than a real glass has, and the composition may really crystallise or unmix. VASP then calculated the cells in r²SCAN+rVV10 at one k-point, without spin. A cell counts as relaxed if no force is over 0.15 eV/Å. A learned potential proposes how the ions follow a strain or a field, and directions in which it slides are pinned. That can leave one cell's modulus a fifth too high. The moduli are Voigt's averages, an upper bound. Neighbours are counted within 1.32 times the cation's usual distance to its three nearest anions, and their means are over the cations. The mean bond length averages each kind of bond's median. The formation energy is from the elements' crystals and molecules, whose runs had their own cutoff and k-meshes, with no correction. The electrons' responses are plain r²SCAN's. The spectrum is of independent electrons on a finer mesh, with the empty bands raised by HSE06's shift. Tauc's line is fitted where α is 30,000 to 200,000 per cm, and no gap is given where it ends well below the cells' lowest transitions. The index is at 633 nm, from ε∞ in a finite field, with that spectrum's dispersion.", "check_against_measurements": {"summary": "Against measurements on dense films and bulk glasses of oxides and oxynitrides, this method's mean error, and its root-mean-square error in a change, were: density 1% low and 5% (45 cases); Young's modulus 18% low and 21% (29 cases); index 1% high and 3% (34 cases); dielectric constant κ 3% low and 37% (76 cases); Tauc gap 13% low and 23% (31 cases, and 1 with no value). Over amorphous materials of all sorts, they were 1% high and 2% for 50 bond lengths, and 1% high and 13% for 53 coordination numbers. No formation energy or thermal conductivity was compared.", "properties": {"density": {"bar": "met", "least_change_taken_as_resolved": "12%"}, "Young's modulus": {"bar": "missed, with an error in a change of 21% (23% among films), against a bar of 11% and 64% for predicting no change", "least_change_taken_as_resolved": "26%"}, "refractive index": {"bar": "missed, with an error in a change of 4.1% among films, against a bar of 3.5% and 19% for predicting no change", "least_change_taken_as_resolved": "7%"}, "dielectric constant κ": {"bar": "missed, with an error in a change of 37% (45% among films), against a bar of 15% and 90% for predicting no change", "least_change_taken_as_resolved": "57%"}, "Tauc gap": {"bar": "missed, with an error in a change of 23%, against a bar of 9% and 39% for predicting no change", "least_change_taken_as_resolved": "26%"}, "mean bond length": {"bar": "missed, with an error in a change of 2.7% among films, against a bar of 2% and 22% for predicting no change", "least_change_taken_as_resolved": "4%"}, "mean coordination number": {"bar": "missed, with an error in a change of 13% (15% among films), against a bar of 10% and 69% for predicting no change", "least_change_taken_as_resolved": "17%"}}}, "atoms_in_the_cell": {"Hf": 17, "O": 69, "Si": 5, "Ta": 10}, "density_g_per_cm3": 7.743, "youngs_modulus_gpa": 93.901, "mean_coordination": 5.625, "mean_bond_length_angstrom": 2.005, "formation_energy_ev_per_atom": -3.346, "bulk_modulus_gpa": 86.175, "shear_modulus_gpa": 35.612, "failures": [], "structure_from_the_learned_potential": {"cubic_cell_side_angstrom": 10.958, "positions_angstrom": {"Hf": [[7.197, 10.449, 5.889], [10.421, 10.399, 7.628], [8.357, 9.708, 2.813], [0.628, 3.103, 0.116], [4.477, 10.274, 2.759], [3.235, 4.908, 5.022], [0.35, 4.309, 3.303], [10.219, 7.523, 9.139], [1.001, 9.548, 3.67], [2.074, 4.595, 8.247], [7.725, 6.728, 7.035], [9.984, 7.175, 4.074], [5.329, 7.925, 4.786], [6.362, 9.034, 8.847], [7.18, 3.617, 10.912], [3.897, 2.387, 0.118], [1.678, 7.403, 6.679]], "O": [[9.012, 0.693, 3.173], [0.638, 8.165, 2.188], [0.808, 0.776, 3.113], [8.433, 7.606, 2.623], [1.297, 4.638, 1.316], [0.024, 1.185, 10.814], [2.573, 9.749, 2.257], [6.552, 10.681, 2.188], [7.753, 3.647, 3.957], [4.528, 0.397, 0.829], [10.178, 5.135, 4.767], [6.053, 4.82, 9.897], [8.239, 8.147, 8.4], [9.096, 0.828, 8.727], [0.655, 7.618, 10.581], [2.833, 9.096, 7.156], [5.791, 2.655, 7.416], [3.648, 0.589, 6.755], [5.844, 2.574, 1.154], [8.972, 7.152, 10.804], [5.585, 7.38, 9.619], [3.699, 5.505, 8.784], [8.137, 2.068, 6.425], [7.145, 10.239, 10.378], [3.554, 1.319, 9.427], [4.155, 9.7, 4.886], [8.225, 1.529, 0.449], [1.934, 5.609, 3.528], [4.917, 8.353, 2.919], [4.551, 9.8, 8.943], [7.946, 4.808, 6.385], [10.124, 9.637, 9.515], [8.346, 3.392, 9.016], [3.12, 7.137, 0.907], [10.581, 2.772, 2.019], [9.368, 9.944, 1.09], [6.906, 5.184, 1.732], [10.402, 2.609, 4.432], [0.002, 4.124, 9.439], [3.926, 4.345, 0.717], [10.007, 9.317, 3.887], [3.546, 1.002, 3.569], [6.983, 9.29, 4.295], [9.249, 5.824, 8.342], [2.28, 3.329, 9.957], [1.218, 0.225, 8.01], [1.075, 6.391, 8.38], [6.32, 8.621, 6.662], [6.479, 6.2, 4.506], [9.117, 10.531, 6.158], [8.966, 4.431, 0.421], [4.361, 5.306, 3.12], [10.177, 5.806, 2.39], [6.749, 0.011, 7.829], [2.168, 9.894, 10.438], [1.653, 10.452, 5.31], [6.282, 1.928, 9.804], [8.783, 7.376, 5.532], [0.884, 7.803, 4.859], [0.036, 8.469, 7.406], [2.055, 3.12, 3.786], [10.236, 3.613, 7.11], [3.239, 3.459, 6.623], [5.025, 3.613, 4.74], [5.911, 6.001, 7.482], [3.735, 6.825, 5.509], [1.736, 5.379, 6.284], [5.92, 0.952, 5.242], [2.33, 2.053, 1.369]], "Si": [[3.081, 10.227, 5.987], [9.655, 4.249, 8.476], [2.247, 1.72, 2.987], [10.287, 1.606, 3.153], [5.282, 5.921, 8.962]], "Ta": [[8.672, 6.126, 1.294], [2.987, 5.48, 1.776], [1.797, 8.478, 0.745], [6.436, 0.652, 0.534], [9.004, 3.606, 5.568], [7.427, 1.758, 8.171], [9.473, 0.153, 10.618], [4.709, 2.163, 6.069], [6.265, 4.689, 3.523], [2.898, 10.673, 8.877]]}}, "structure_relaxed_by_dft": {"cubic_cell_side_angstrom": 10.93, "positions_angstrom": {"Hf": [[7.201, 10.462, 5.863], [10.418, 10.381, 7.59], [8.339, 9.668, 2.812], [0.615, 3.105, 0.125], [4.49, 10.252, 2.781], [3.21, 4.901, 5.016], [0.342, 4.288, 3.298], [10.21, 7.501, 9.098], [1.027, 9.529, 3.675], [2.051, 4.554, 8.224], [7.718, 6.714, 6.987], [10.007, 7.161, 4.04], [5.315, 7.9, 4.805], [6.367, 8.999, 8.822], [7.178, 3.603, 10.892], [3.889, 2.399, 0.118], [1.7, 7.367, 6.675]], "O": [[8.965, 0.688, 3.189], [0.654, 8.106, 2.213], [0.805, 0.766, 3.108], [8.425, 7.588, 2.615], [1.278, 4.631, 1.332], [0.013, 1.194, 10.773], [2.587, 9.725, 2.26], [6.544, 10.638, 2.17], [7.723, 3.643, 3.939], [4.512, 0.417, 0.843], [10.129, 5.11, 4.752], [6.005, 4.768, 9.869], [8.238, 8.14, 8.356], [9.062, 0.821, 8.68], [0.653, 7.588, 10.561], [2.826, 9.083, 7.17], [5.763, 2.648, 7.38], [3.645, 0.584, 6.753], [5.832, 2.575, 1.16], [8.938, 7.146, 10.756], [5.576, 7.348, 9.599], [3.674, 5.501, 8.734], [8.083, 2.02, 6.368], [7.165, 10.214, 10.341], [3.564, 1.34, 9.395], [4.108, 9.654, 4.879], [8.198, 1.543, 0.442], [1.906, 5.607, 3.535], [4.932, 8.33, 2.922], [4.562, 9.787, 8.948], [7.93, 4.785, 6.379], [10.114, 9.614, 9.477], [8.315, 3.376, 8.991], [3.131, 7.142, 0.886], [10.547, 2.75, 2.016], [9.349, 9.919, 1.089], [6.89, 5.188, 1.719], [10.387, 2.59, 4.429], [0.004, 4.101, 9.407], [3.903, 4.34, 0.755], [10.009, 9.299, 3.849], [3.535, 1.005, 3.585], [6.958, 9.282, 4.29], [9.223, 5.807, 8.311], [2.284, 3.338, 9.951], [1.228, 0.252, 8.003], [1.058, 6.357, 8.362], [6.312, 8.59, 6.636], [6.478, 6.181, 4.532], [9.124, 10.495, 6.113], [8.974, 4.417, 0.414], [4.339, 5.351, 3.145], [10.145, 5.778, 2.387], [6.729, 10.925, 7.798], [2.155, 9.894, 10.427], [1.621, 10.456, 5.329], [6.251, 1.914, 9.776], [8.807, 7.368, 5.502], [0.915, 7.792, 4.856], [0.066, 8.455, 7.385], [2.057, 3.124, 3.775], [10.201, 3.572, 7.084], [3.214, 3.442, 6.613], [4.993, 3.604, 4.708], [5.904, 5.976, 7.451], [3.699, 6.82, 5.536], [1.698, 5.344, 6.259], [5.868, 0.938, 5.178], [2.316, 2.047, 1.366]], "Si": [[3.054, 10.205, 5.992], [9.627, 4.232, 8.447], [2.238, 1.717, 2.98], [10.252, 1.588, 3.15], [5.262, 5.893, 8.93]], "Ta": [[8.647, 6.119, 1.28], [2.962, 5.499, 1.787], [1.789, 8.464, 0.75], [6.414, 0.649, 0.526], [8.972, 3.581, 5.538], [7.387, 1.758, 8.143], [9.436, 0.144, 10.572], [4.673, 2.153, 6.028], [6.229, 4.687, 3.506], [2.903, 10.656, 8.866]]}}, "run_times": ["melt and quench on the learned potential PET-MAD-S 1.6 (with VASP's single points, to correct its pressure), 6 runs (101 atoms): 4,132 to 9,710 s each on 4 vCPUs (AMD EPYC, Intel Xeon).", "r²SCAN+rVV10 relaxation in VASP, 6 runs (101 atoms): 442 to 1,073 s each on 16 vCPUs (AMD EPYC).", "r²SCAN response to a field in VASP, 4 runs (101 atoms): 1,699 to 2,437 s each on 16 vCPUs (AMD EPYC).", "r²SCAN+rVV10 force constants in VASP, 4 runs (101 atoms): 706 to 883 s each on 16 vCPUs (AMD EPYC).", "r²SCAN+rVV10 elastic constants in VASP, 6 runs (101 atoms): 1,020 to 2,670 s each on 16 vCPUs (AMD EPYC, Intel Xeon).", "HSE06 levels in VASP, 4 runs (101 atoms): 205 to 265 s each on 16 vCPUs (AMD EPYC).", "r²SCAN optical spectrum in VASP, 4 runs (101 atoms): 554 to 1,136 s each on 16 vCPUs (AMD EPYC, Intel Xeon)."]}